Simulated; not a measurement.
{"formula": "Ca5Al", "space_group": "Cmmm", "property": "optical response and colour of a metal", "method": {"name": "r²SCAN", "program": "dft", "known_error": "In our tests on 21 metals, its reflectance near 633 nm missed the measured one by 4 percentage points in the median, but by 19 to 28 in copper, TiN and AuAl₂, and in an earlier test by 38 in VN."}, "notes": ["The spectrum is that of independent particles, without local fields or spin–orbit coupling. The free electrons' damping isn't calculated, but taken as 0.1 eV. The transitions between bands are smeared by 0.1 eV, and their lifetimes, which would smooth peaks and dips, are left out.", "A reflectance is a flat surface's at normal incidence, and the colour is that of its mirror reflection in daylight. They and ε are means over polarisations. The film is free-standing and has that mean ε, and the sunlight is AM1.5G. The sphere is far smaller than the wavelength, and a value for a range is a mean over photon energy.", "The lowest plasmon is taken as the first energy at which ε₁ rises through zero with an ε₂ under 2, or under 5 if that zero is sharp. The strongest peak of energy loss can lie far higher. Over 8 eV ε₁ often grazes zero, so the plasmon can be many eV wide, and another zero could have counted. Its energy hasn't been tested against measurement."], "structure": {"cell": {"a": 5.341, "b": 14.628, "c": 5.407}, "sites": [["Ca", "2a", 0, 0, 0], ["Ca", "4i", 0, 0.3457, 0], ["Ca", "4j", 0, 0.1488, 0.5], ["Al", "2c", 0.5, 0, 0.5]], "relaxed_in": "r²SCAN", "starting_structure": "a calculated one from the Alexandria database"}, "values": {"unscreened_plasma_energy_of_free_electrons_eV": 2.76, "least_unscreened_plasma_energy_over_polarisations_eV": 2.46, "polarisation_of_plasmon_and_onset": "along b", "lowest_plasmon_eV": 9.64, "interband_onset_eV": null, "reflectance_percent": {"450 nm": 53, "550 nm": 66, "633 nm": 66, "650 nm": 65}, "permittivity_at_633_nm": {"ε1": -9.1, "ε2": 11}, "interband_ε2": {"0.5 eV": 70, "0.75 eV": 45, "1 eV": 30, "1.25 eV": 24, "1.5 eV": 15, "2 eV": 9.7, "3 eV": 3.7, "5 eV": 2.9}, "plasmonic_quality_−ε1/ε2_at_633_nm": 0.86, "colour_CIELAB": {"L*": 85, "a*": -4, "b*": 11, "C*": 12}, "sunlight_absorbed_by_an_opaque_piece_percent": 35, "daylight_through_a_10_nm_film_percent": 47, "width_of_hyperbolic_range_eV": 0.0, "absorption_of_a_small_sphere_in_water_um2_per_um3": {"400 to 700 nm": 46, "700 to 1350 nm": 6.5}, "mean_interband_ε2_from_800_to_2500_nm": 34}, "ground_state": {"method": "r²SCAN", "program": "dft", "energy_above_hull_meV_per_atom": 81, "magnetic_order": "none"}, "notes_on_the_results": {"notes": ["The free electrons' plasma energy is 2.76 eV (2.5 along a, 3.2 along b and 2.6 along c). The plasmon is given for light polarised along b, where the crystal conducts best. With the transitions between bands, the lowest plasmon lies at 9.64 eV, where that polarisation's ε₁ rises through zero and ε₂, with the free electrons' part, is 0.21.", "For light polarised along b, the ε₂ of the transitions between bands is already over 1 at 0.3 eV, the lowest energy that is looked at, so no onset is given. A clear window, in which it stays under 1 just above the plasmon, is looked for only where the plasmon lies under 5 eV.", "At 633 nm, depending on the polarisation, it reflects 68% along a, 65% along b and 64% along c, a contrast of 4 points.", "Between 0.5 and 5 eV, a small sphere of it in water absorbs with its most prominent peak at 2.83 eV, where its cross-section for each volume is 78 μm² per μm³ and ε is −2.7 + 3.2i for the polarisation that absorbs most. By 5 eV that cross-section has risen further, to 103. The sphere's plasmon needs ε₁ near −3.5 and a small ε₂.", "From 0.37 eV to 0.54 eV, ε₁ is negative for one polarisation and positive for another. But to count as hyperbolic it has to be larger in size than ε₂ in both, and no such range is 0.05 eV wide. Within that stretch it comes nearest at 0.44 eV, where ε is 2.2 + 67i along a, −24 + 107i along b and 9.2 + 62i along c.", "The remaining notes are on the crystal's structure and ground state.", "Another structure of this formula, one from OQMD in space group Pnma, lies 37 meV per atom below the crystal."]}, "run_times": {"this_property": ["r²SCAN single point with independent-particle optics (6 atoms, 270 k-points, 135-point k-mesh for the optics, 111 bands, k·p interpolation between the k-points): 1.9 min on 4 vCPUs (Intel Xeon)."]}}